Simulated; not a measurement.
{"subject": "Segregation of P to the coincidence interface of Rh(111) with O-terminated α-quartz SiO2(0001)", "series": ["Guests at the coincidence interface of Rh(111) with O-terminated α-quartz SiO2(0001), in which the guest changes", "P at the interfaces of Rh (fcc), in which the other material or the faces that meet changes"], "method": "Plane-wave PAW r²SCAN, at a cutoff of 540 eV, with no spin–orbit coupling, zero-point energy or entropy. The periodic cell has 160 sites and one guest for every 0.81 nm² of the interface, 9.7 Å from its images. Its size is fixed, and its second interface, whose atoms are held, is 14.8 Å away across the Rh. The learned potential PET-MAD proposed forms at the interface from 100 starts. r²SCAN relaxed 8 of those forms, mostly the likeliest to be lowest. The perfect crystal, in a cell of 108 sites, was searched likewise. The starts had the guest both on sites and in holes, and an atom that it replaces goes to the perfect crystal. Some of the forms at the interface came instead from our search for this guest's hops. A guest beside a vacancy wasn't tried, and a large one may lie lower there. Nor was it tried on the sites of the SiO2 or inside that, where it may lie lower. Relaxations ran to 0.015 eV/Å, looser than the program's default, on 6 k-points with a Gaussian smearing of 0.25 eV. Each energy is a single point on 28 k-points, at a smearing of 0.15 eV, with a search for lower electronic states, extrapolated to no smearing. In those the program solves a few k-points and interpolates to the rest, which isn't its default, and the search's trials take a coarser mesh. The other cells' meshes are about as dense. The other methods are such single points on r²SCAN's lowest structures, scaled to their own volume of Rh: PBEsol (510 eV, lengths × 0.9943) and RPBE (510 eV, lengths × 1.0142). Neighbours are an element's atoms up to 1.25 times as far as its nearest. A segregation energy is a form's energy less that of the guest's lowest form in the perfect crystal, so a negative one means that the interface binds it. Whether the guest would dissolve or precipitate isn't tested.", "known_errors": "In our tests on 6 cases at interfaces, twice the area moved the lowest segregation energy by 0.04 eV on average (8% of the mean size, and at most 0.11 eV), and the change in the work of separation by 0.07 eV on average (8% of the mean size, and at most 0.18 eV). Harder searches on other potentials found a form over 0.05 eV lower, in the bulk or at the interface, in none of 20 random cases, and on the faces in 4 of 20. None of those tests had a compound wire or SiO2. ", "lab_check": "Too few measurements could be compared to pass or fail our segregation energies at interfaces. Against the only one, a loosely measured enthalpy at Al's interface with Al₂O₃, r²SCAN bound the guest too weakly, by 57% of the measured size.", "clean_interface": {"method": "r²SCAN", "surface_cells_of_wire_and_partner": [13, 4], "angle_between_their_shortest_lattice_vectors_deg": 13.9, "wire_strain_percent": 0, "partner_principal_strains_percent": [-1.5, -1.5], "wire_thickness_A": 14.8, "partner_thickness_A": 11.1, "wire_atoms_in_a_full_layer": 13, "wire_atoms_added_at_the_interface": 1, "wires_outer_layers": [{"atoms": 1, "spacing_from_the_partners_first_layer_A": -0.61}, {"atoms": 13, "spacing_from_the_partners_first_layer_A": 1.71}], "pairs_across_the_interface": {"Rh-O": {"shortest_A": 1.97, "within_2.5_A": {"pairs_per_nm2": 20.9, "mean_A": 2.13}}, "Rh-Si": {"shortest_A": 2.73, "within_3.04_A": {"pairs_per_nm2": 3.7, "mean_A": 2.9}}}, "parted_face": "The faces keep the interface's own arrangement or number of atoms, so they aren't both perfect.", "work_of_adhesion_against_a_perfect_face_J_m2": 3.69, "work_of_parting_one_layer_within_the_wire_J_m2": 4.72, "bonds_that_the_partners_bare_face_formed_A": {"O-O": [1.61, 1.61, 1.61, 1.61]}, "found_by": "learned potentials' searches over translations and the number of the wire's atoms, with the lowest forms relaxed in r²SCAN. The orientation and termination were chosen, and the interface was kept sharp."}, "doubts": ["Some of these results are doubtful; see the notes after them."], "in_the_perfect_crystal": [{"form": "in place of Rh", "r²SCAN": {"site_without_the_guest": {"neighbours": "12 Rh at a mean 2.69 Å", "Voronoi_volume_A3": 13.7}, "guest_to_neighbours_A": {"Rh": [2.5, 2.52, 2.52, 2.54, 2.65, 2.65, 2.69, 2.69, 2.81, 2.82, 2.83, 2.85]}, "guest_Voronoi_volume_A3": 13.4, "largest_move_of_the_host_A": 0.03, "guest_Bader_charge_e": -0.08}}, {"form": "interstitial", "r²SCAN": {"nearest_site_of_the_clean_cell_A": 1.9, "guest_to_neighbours_A": {"Rh": [2.15, 2.15, 2.15, 2.15, 2.15, 2.15]}, "guest_Voronoi_volume_A3": 9.9, "largest_move_of_the_host_A": 0.25, "guest_Bader_charge_e": 0.57, "above_the_lowest_eV": 1.03}}], "at_the_interface": [{"form": "near a site of Rh, whose atom it has pushed into a hole, 0.6 Å from the plane, towards the SiO2", "such_places_per_nm2": 1.23, "r²SCAN": {"site_without_the_guest": {"neighbours": "4 O at a mean 2.05 Å and 1 Rh at a mean 2.46 Å", "Voronoi_volume_A3": 12.4}, "guest_to_the_pushed_atom_A": 4.45, "guest_off_that_site_A": 1.48, "guest_to_neighbours_A": {"O": [1.55, 1.58]}, "guest_Voronoi_volume_A3": 10.2, "largest_move_of_the_host_but_for_the_pushed_atom_A": 1.37, "guest_Bader_charge_e": 1.95, "segregation_energy_eV": -1.99}}, {"form": "interstitial, 0.7 Å from the plane, towards the SiO2", "such_places_per_nm2": 1.23, "r²SCAN": {"nearest_site_of_the_clean_cell_A": 1.22, "guest_to_neighbours_A": {"O": [1.59, 1.59], "Rh": [2.14, 2.23]}, "guest_Voronoi_volume_A3": 9.9, "largest_move_of_the_host_A": 1.4, "guest_Bader_charge_e": 1.92, "segregation_energy_eV": -1.82}}, {"form": "interstitial, 0.7 Å from the plane, towards the SiO2", "such_places_per_nm2": 1.23, "r²SCAN": {"nearest_site_of_the_clean_cell_A": 1.42, "guest_to_neighbours_A": {"O": [1.59, 1.62], "Rh": [2.14, 2.21]}, "guest_Voronoi_volume_A3": 10.0, "largest_move_of_the_host_A": 1.05, "guest_Bader_charge_e": 1.88, "segregation_energy_eV": -1.74}}, {"form": "interstitial, 0.6 Å from the plane, towards the SiO2", "such_places_per_nm2": 1.23, "r²SCAN": {"nearest_site_of_the_clean_cell_A": 1.32, "guest_to_neighbours_A": {"O": [1.59, 1.6], "Rh": [2.14, 2.18]}, "guest_Voronoi_volume_A3": 9.9, "largest_move_of_the_host_A": 0.94, "guest_Bader_charge_e": 1.88, "segregation_energy_eV": -1.44}}, {"form": "in place of Rh, 0.4 Å from the plane", "such_places_per_nm2": 1.23, "r²SCAN": {"site_without_the_guest": {"neighbours": "1 O at a mean 2.01 Å and 9 Rh at a mean 2.67 Å", "Voronoi_volume_A3": 13.8}, "guest_off_that_site_A": 0.69, "guest_to_neighbours_A": {"O": [1.61]}, "guest_Voronoi_volume_A3": 12.5, "largest_move_of_the_host_A": 0.94, "guest_Bader_charge_e": 0.91, "segregation_energy_eV": -1.42}}, {"form": "interstitial, 0.5 Å from the plane, towards the SiO2", "such_places_per_nm2": 1.23, "r²SCAN": {"nearest_site_of_the_clean_cell_A": 0.94, "guest_to_neighbours_A": {"O": [1.56], "Rh": [2.14, 2.19, 2.21]}, "guest_Voronoi_volume_A3": 12.0, "largest_move_of_the_host_A": 1.06, "guest_Bader_charge_e": 1.22, "segregation_energy_eV": -1.19}}], "lowest_form": {"segregation_energy_eV": {"r²SCAN": -1.99, "PBEsol": -1.7, "RPBE": -2.04}, "agreement": "The methods agree on the sign. In r²SCAN, PBEsol and RPBE the interface binds the guest. They span 0.34 eV, or 17% of the largest."}, "cohesion": {"method": "The cell is parted between its two materials by 13 Å of vacuum, with a dipole correction, and relaxed. The change in the work of separation is the guest's energy on the faces less that in its lowest form at the interface (Rice and Wang's measure), so a positive one strengthens it and a negative one embrittles it. This is ideal brittle parting, with no plasticity, and it matters only as far as the guest gathers there. r²SCAN relaxed 4 of the potential's forms on the faces. Places that would also send a loosely bound Rh atom of the face to the perfect crystal aren't counted. The two materials stay joined at the cell's second interface.", "lab_check": "This sort missed its lab check, of the sign of a guest's effect on adhesion. With the guest in the lowest form that counted on either face, r²SCAN (in some cases r²SCAN+rVV10) had the right sign in 12 of 13 cases where it lowers a measured adhesion, and in 6 of 11 where it raises one (3 of 11 before we found values on oxides' faces unsound, and stopped counting them). With the guest kept on the wire's face those were 9 of 13 and 9 of 11. Most of the measurements are loose, and a bare face can be far more reactive than a real one.", "doubts": ["The bare oxygen-rich face is far more reactive than a real one, and the lowest way of pairing its oxygens wasn't searched for.", "Some of these results are doubtful; see the notes after them."], "with_the_guest_on_the_face_of_the_wire": {"form": "in place of Rh, 2.1 Å beneath the outermost plane of the face of Rh, which is only of adatoms", "r²SCAN": {"site_without_the_guest": {"neighbours": "10 Rh at a mean 2.68 Å", "Voronoi_volume_A3": 17.3}, "guest_off_that_site_A": 0.62, "guest_to_neighbours_A": {"Rh": [2.1, 2.26, 2.27, 2.31, 2.32]}, "guest_Voronoi_volume_A3": 12.7, "largest_move_of_the_host_A": 0.96, "guest_Bader_charge_e": 0.26, "change_in_work_function_eV": 0.24, "segregation_energy_eV": -2.37}, "change_in_work_of_separation_eV_per_guest": {"r²SCAN": -0.38, "PBEsol": -0.67, "RPBE": -0.2}, "at_this_coverage": {"r²SCAN": {"J_m2": -0.07, "percent_of_the_clean_work": -1.9}}, "agreement": "The methods agree on the sign. In r²SCAN, PBEsol and RPBE it lowers the work of this parting, which may not be the easiest. They span 0.47 eV, or 70% of the largest."}, "with_the_guest_on_the_face_of_the_other_material": "No value is given. That parting may be the easier one.", "notes_on_the_results": {"doubts": ["In r²SCAN, on the faces, the cell without the guest is magnetic, which may be an artefact.", "So its faces are metastable, and the value of a guest that disturbs them is unsure by up to about 3.2 eV.", "The clean cell has one extra Rh atom in a pocket of the oxide, which the cut leaves as a loosely bound adatom. "]}}, "structure": {"about": "The lowest form at the interface, relaxed in r²SCAN, in Å, from the guest outwards. The interface is normal to z.", "cell": [[9.406, 2.327, 0.0], [-6.718, 6.982, 0.0], [1.248, 0.172, 25.909]], "atoms": "P 0.00 0.00 0.00; O -0.69 0.46 1.31; O 1.26 -0.78 0.55; Rh -0.95 -1.02 -1.65; Rh 0.47 1.37 -1.63; Rh 1.84 -0.97 -1.66; Si -1.53 1.90 1.49; Rh -2.26 1.37 -1.62; O -1.85 2.53 0.06; Si 2.04 -1.90 1.47; O -1.42 -2.42 1.77; O 3.17 1.35 0.45; O -3.42 -1.11 0.62; Rh 0.41 -3.24 -1.68; O 1.03 -2.40 2.61; O -0.54 2.87 2.30; Rh 3.16 1.38 -1.54; Rh 0.44 -0.19 -3.81; O -2.79 1.44 2.34; Rh -3.56 -0.92 -1.41; O 1.98 2.15 2.67; O 0.11 0.89 3.86; O 3.25 -1.06 2.03; Si -0.52 -2.53 3.10; Si 2.80 2.59 1.36; Rh -0.88 3.63 -1.57; O 2.55 -3.12 0.55; Si -2.99 -2.52 1.26; Si 0.55 2.34 3.38; Rh -2.23 -3.30 -1.61; O 2.00 3.77 0.51; Rh 1.77 3.67 -1.54; Rh -2.28 -0.16 -3.73; Rh -0.91 2.14 -3.78; O -0.84 -1.45 4.26; Rh -0.95 -2.54 -3.80; Rh 1.83 2.14 -3.75; Rh 3.08 -3.23 -1.55; Rh 1.78 -2.51 -3.77; Rh 3.17 -0.17 -3.70; Rh 4.53 -0.94 -1.55; Si -0.37 -0.10 5.02; Si -4.15 1.16 3.11; Rh -4.92 1.39 -1.59; Si 4.28 -1.16 3.25; O -0.65 -4.00 3.76; Rh -3.60 2.15 -3.74; O -4.19 -0.27 3.83; O 0.57 3.34 4.62; Rh -3.58 -2.50 -3.75; Rh 0.43 4.44 -3.71; O 3.81 -0.11 4.38; O -5.36 1.17 2.01; Rh -0.91 0.59 -5.91; O -1.60 0.57 5.82; O 0.88 -0.30 6.02; Rh -4.92 -0.19 -3.69; Rh 0.45 -1.73 -5.96; Rh 1.80 0.59 -5.93; O 4.14 -2.64 3.88; O 6.14 -1.34 0.11; O 5.70 -0.73 2.63; Rh 4.47 -2.51 -3.71; Rh -5.79 2.66 0.43; O -4.30 2.33 4.20; O 2.08 -2.55 5.60; Rh -2.26 -1.74 -5.95; Rh 0.44 2.91 -5.91; O 3.17 2.14 5.54; Si 4.40 1.26 4.99; Si 3.22 -3.46 4.94; Rh 3.14 -1.73 -5.91; Rh -3.60 0.59 -5.92; Rh -2.26 2.93 -5.93; Si 1.70 -1.48 6.75; O -2.52 2.99 6.09; Rh -0.90 -4.08 -5.94; Si -1.72 1.82 6.85; Rh 4.48 0.59 -5.92; O -4.01 -1.43 6.19; O -0.26 2.32 7.27; Rh -6.29 2.14 -3.77; O -1.80 -1.97 7.34; Si 3.01 3.13 6.81; O 3.02 -0.95 7.50; O 0.75 -2.12 7.87; Rh -0.90 -0.97 -8.12; Rh 0.44 1.36 -8.11; Rh -4.94 2.93 -5.93; Rh 1.79 -0.96 -8.11; Rh 5.82 -1.74 -5.93; Rh -2.25 1.36 -8.11; Rh -6.27 0.59 -5.94; O -2.50 1.37 8.18; O 2.21 2.45 8.02; Rh 0.44 -3.29 -8.12; O 6.79 -1.23 5.43; Si -0.73 -2.12 8.51; Rh 3.13 1.36 -8.12; O -4.90 1.09 7.33; Rh -3.59 -0.97 -8.12; Si 0.68 2.53 8.57; Rh -0.90 3.69 -8.11; Rh -2.25 -3.30 -8.13; Rh 1.79 3.69 -8.11; Si 6.32 -0.32 6.68; Rh 3.13 -3.30 -8.12; Rh 4.48 -0.96 -8.11; Rh -4.93 1.35 -8.11; O 5.56 -1.28 7.71; Si -3.99 1.04 8.66; Si 4.18 -1.43 8.52; O -0.89 -0.84 9.54; Si 7.96 -2.25 5.04; O -7.16 2.14 6.29; O 0.48 1.34 9.67; O -0.77 -3.45 9.40; O 0.32 3.89 9.33; O -3.87 -0.35 9.54; Rh 0.44 -0.20 -10.31; O 4.02 -2.88 9.20; Rh -2.24 -0.19 -10.29; Rh -0.90 2.13 -10.29; Rh -0.91 -2.52 -10.30; O 4.25 -0.35 9.77; Rh 1.78 2.13 -10.32; Rh 1.78 -2.51 -10.29; Rh 3.13 -0.20 -10.28; O -4.72 2.10 9.70; Rh -3.59 2.13 -10.32; Rh -3.59 -2.51 -10.33; Rh 0.45 4.46 -10.30; Rh -2.34 -0.81 11.02; Rh 0.32 -0.86 11.28; Rh -0.95 1.54 11.27; Rh -4.93 -0.19 -10.31; Rh 4.47 -2.52 -10.30; Rh 1.70 1.52 11.29; Rh 2.98 -0.79 11.31; Rh -1.01 -3.19 11.32; Rh 1.70 -3.11 11.30; Rh 0.33 3.88 11.28; Rh -3.64 1.60 11.39; Rh 4.36 1.58 11.27; Rh -6.27 2.13 -10.30; Rh 4.36 -3.11 11.19; Rh -0.90 0.59 -12.44; Rh 0.43 -1.73 -12.52; Rh 1.80 0.61 -12.51; Rh 5.67 -0.81 11.29; Rh -2.28 -1.73 -12.51; Rh 0.45 2.94 -12.52; Rh 3.12 -1.73 -12.44; Rh -3.57 0.60 -12.51; Rh -6.33 1.53 11.29; Rh -2.25 2.93 -12.52; Rh -0.92 -4.05 -12.45; Rh 4.49 0.61 -12.50; Rh -4.92 2.94 -12.44; Rh 5.78 -1.73 -12.51; Rh -6.27 0.58 -12.45"}, "notes_on_the_results": {"doubts": ["In a form that counts at the interface, the pushed Rh atom lies 4.5 Å from the guest. So they're nearly two separate defects, which may gain more by parting further than was allowed.", "A form that counts at the interface moves three or more of the host's atoms by over 0.6 Å in this narrow cell, so its energy may depend on the coverage. "]}, "run_times": ["relaxations with the learned potential PET-MAD, which propose the guest's sites, 3 runs (108 to 160 atoms): 115 to 829 s each on 16 vCPUs (AMD EPYC, Intel Xeon, Intel Xeon 6975P-C).", "r²SCAN relaxation, 3 runs (108 to 109 atoms): 141 to 426 s each on 8 vCPUs (AMD EPYC).", "r²SCAN single point, with a search for lower electronic states, in the DFT code, 7 runs (108 to 161 atoms): 40 to 188 s each on one H100.", "r²SCAN single point, with a search for lower electronic states, in the DFT code, 5 runs (108 to 161 atoms): 515 to 1,558 s each on 16 vCPUs (AMD EPYC).", "PBEsol stresses of the perfect crystal, for its lattice, in the DFT code (1 atoms): 6 s on 16 vCPUs (AMD EPYC).", "PBEsol single point, with a search for lower electronic states, in the DFT code (108 atoms): 161 s on 16 vCPUs (Intel Xeon).", "PBEsol single point, with a search for lower electronic states, in the DFT code, 3 runs (108 to 160 atoms): 26 to 40 s each on one H200.", "RPBE stresses of the perfect crystal, for its lattice, in the DFT code (1 atoms): 5 s on 16 vCPUs (AMD EPYC).", "RPBE single point, with a search for lower electronic states, in the DFT code (108 atoms): 293 s on 16 vCPUs (Intel Xeon).", "RPBE single point, with a search for lower electronic states, in the DFT code, 6 runs (108 to 161 atoms): 22 to 65 s each on one H100.", "r²SCAN relaxation, 13 runs (159 to 161 atoms): 19 to 172 s each on one H100.", "r²SCAN relaxation, 12 runs (160 to 161 atoms): 270 to 1,789 s each on 16 vCPUs (AMD EPYC, AMD EPYC 9755, Intel Xeon).", "r²SCAN single point, with a search for lower electronic states, in the DFT code, 2 runs (160 atoms): 61 to 74 s each on one H200.", "PBEsol single point, with a search for lower electronic states, in the DFT code, 3 runs (160 to 161 atoms): 26 to 45 s each on one H100.", "r²SCAN relaxation (160 atoms): 48 s on one H200.", "r²SCAN relaxation, in which at least one calculation stopped for want of memory: 681 s on 16 vCPUs (AMD EPYC).", "r²SCAN relaxation, 3 runs (159 to 160 atoms): 1,298 to 6,886 s each on 32 vCPUs (AMD EPYC, Intel Xeon)."]}